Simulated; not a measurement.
{"formula": "SrPd3Ga9", "space_group": "C2/m", "property": "relaxed structure and formation energy", "method": {"name": "r²SCAN", "program": "dft", "known_error": "On alloys and other crystals with few anions or none in our tests, it missed measured formation enthalpies by 0.05 eV per atom and volumes by 1.5% on average. Its competing phases and elements may have used any of our builds. Put on one zero, their energies agreed within 0.13 meV per atom in nine of ten, but about one magnetic run in fifty ended in another state."}, "notes": ["A learned potential took the relaxation's first steps, and DFT finished it. No distortion of lower symmetry was looked for, except any that an order of spins or orbitals brings, so the crystal may be unstable against one.", "The hull is built from a list of measured and predicted phases of these elements, in the same method. Most of those were relaxed by a learned potential and then loosely by DFT, which in a few left the potential's cell as it was.", "In our tests the cohesive energies of 22 transition metals missed by 0.4 eV per atom on average, and a compound carries its elements' errors in proportion.", "The states at the Fermi level are averaged over about 0.1 eV.", "A label such as Pd1 counts that element's sites, in the structure's order.", "The formation energy is relative to fcc Sr (ferromagnetic in r²SCAN, unlike the real metal; the moments lower that metal by about 8 meV per Sr atom), fcc Pd (ferromagnetic in r²SCAN, unlike the real metal; the moments lower that metal by about 10 meV per Pd atom) and α-Ga.", "Our list of phases has no other structure of this formula, so none was compared."], "values": {"formation_energy_eV_per_atom": -0.395, "energy_above_hull_meV_per_atom": 111, "cohesive_energy_eV_per_atom": 3.45, "band_gap_eV": 0.0, "states_at_fermi_level_per_eV_per_atom": 0.27, "unenhanced_sommerfeld_coefficient_mJ_per_K2_per_mol_of_atoms": 0.64, "density_g_per_cm3": 7.72, "volume_Å3_per_atom": 17.11, "magnetic_order": "none", "dimensions_of_bonding": 3, "is_polar": false, "nearest_neighbours_Å": {"Pd–Ga": 2.63, "Ga–Ga": 2.64, "Sr–Ga": 3.19}, "neighbours": {"Sr": "14 Ga at 3.19 to 3.45 Å and 6 Pd (4 at 3.46 and 2 at 3.51 Å)", "Pd1": "10 Ga (4 at 2.64, 2 at 2.74 and 4 at 2.83 Å) and 2 Sr at 3.51 Å [icosahedron]", "Pd2": "8 Ga (4 at 2.63, 2 at 2.72 and 2 at 2.81 Å), 2 Pd at 2.74 Å and 2 Sr at 3.46 Å [icosahedron]", "Ga1": "8 Ga (4 at 2.71 and 4 at 2.84 Å), 2 Pd at 2.74 Å and 2 Sr at 3.45 Å [icosahedron]", "Ga2": "3 Pd (2 at 2.63 and 1 at 2.64 Å), 7 Ga at 2.71 to 3.07 Å and 2 Sr at 3.36 and 3.37 Å [distorted icosahedron]", "Ga3": "10 Ga at 2.64 to 3.37 Å, 3 Pd (1 at 2.72, 1 at 2.81 and 1 at 2.83 Å) and 1 Sr at 3.19 Å"}, "lowest_mixture_of_other_formulas": [{"formula": "SrPdGa6", "space_group": "P4/mmm", "share_of_atoms": 0.615, "formation_energy_eV_per_atom": -0.486, "structure_is_from": "OQMD"}, {"formula": "Pd2Ga3", "space_group": "P-3m1", "share_of_atoms": 0.385, "formation_energy_eV_per_atom": -0.538, "structure_is_by_analogy": true}], "energy_above_that_mixture_meV_per_atom": 111}, "structure": {"cell": {"a": 5.475, "b": 12.702, "c": 6.896, "beta": 111.93}, "sites": [["Sr", "2a", 0, 0, 0], ["Pd", "2d", 0, 0.5, 0.5], ["Pd", "4e", 0.25, 0.25, 0], ["Ga", "2c", 0, 0, 0.5], ["Ga", "8j", 0.1025, 0.3899, 0.2148], ["Ga", "8j", 0.1797, 0.1797, 0.3479]], "relaxed_in": "r²SCAN", "before_relaxation": {"source": "a calculated one from the Alexandria database", "space_group": "C2/m", "cell": {"a": 5.528, "b": 12.893, "c": 6.979, "beta": 111.59}, "sites": [["Sr", "2a", 0, 0, 0], ["Pd", "2d", 0, 0.5, 0.5], ["Pd", "4e", 0.25, 0.25, 0], ["Ga", "2c", 0, 0, 0.5], ["Ga", "8j", 0.1013, 0.3904, 0.2134], ["Ga", "8j", 0.1783, 0.1799, 0.347]]}}, "notes_on_the_results": {"notes": ["No moments survive from a start with parallel spins."]}, "run_times": {"relaxation_and_ground_state": ["The learned potential PET-MAD, first guess at the structure, which DFT may not use (13 atoms): 11 s on 4 vCPUs (Intel Xeon).", "r²SCAN single point, 2 runs (13 atoms): 19 s (160 k-points, light settings) and 24 s (48 k-points, spin-polarised) on 4 vCPUs (Intel Xeon).", "r²SCAN single point, 2 runs (13 atoms): 14 s (384 k-points) and 18 s (160 k-points, spin-polarised, light settings) on 16 vCPUs (Intel Xeon).", "r²SCAN relaxation, 2 runs (13 atoms): 19 s (192 k-points, 5 steps) and 28 s (384 k-points, 4 steps) on 16 vCPUs (Intel Xeon).", "r²SCAN single point with band energies (13 atoms, 240 k-points, bands at 295 k-points): 29 s on 16 vCPUs (Intel Xeon).", "Together these used 32 vCPU-minutes."]}}